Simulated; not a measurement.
{"material": "CuZn(110) on ZnO(10−10) (wurtzite structure)", "family": "metal films on oxides and halides", "design": {"metal": "CuZn(110)", "substrate": "ZnO(10-10)"}, "interface": "CuZn(110) on ZnO(10−10) (wurtzite structure)", "metal_structure": "caesium chloride", "model": "A clean film on a clean face, at 0 K. It is strained to a common cell with at least six of its atoms to a layer, and never to a smaller one or a multiple of that, even where the two lattices match, so it usually meets the face at many different sites. The work of adhesion is the work to part them, or twice the metal's surface energy if that is less. The contact angle follows from it by the Young–Dupré equation.", "method": "r²SCAN+rVV10 with PAW at 450 eV, in the DFT code. The learned potential PET-MAD searched for the face's reconstruction and the film's placing, and DFT relaxed the lowest that it found, with the ceramic's lower half held and the film's outer layers rigid. There is no dipole correction. Each material's crystal and surface energy, and an insulator's band edges, were calculated once beforehand, and aren't among this design's timed runs.", "check_against_measurements": {"summary": "The work of adhesion was compared with published wetting, mostly read at second hand (Harding 1970, Ogino 1973, Li 1992, Gladkikh 2015, and others). Nearly all is of liquid drops, whose works were divided by 0.78, the median ratio of the liquids' measured tensions to the calculated surface energies. On 46 pairs, changes were 0.73 J/m² off, against 0.84 for predicting none, but changes of substrate alone were no better than predicting none, and Fe, Co and Ni on silica came out about 1 J/m² too low. So the least change is supported only for a change of metal. A single contact angle, fitted to all pairs, does better, at 0.60. Pairs that reacted in the laboratory were left out, though some are allowed here, such as Ti on MgO. The angle was not scored, and the height and the barrier are unchecked. Three pairs that were found later, on Y₂O₃ and BaTiO₃, were missed by 0.4 to 0.6 J/m², and leave those figures nearly as they are. Only 16 of the listed crystals were compared, so the rest are unchecked, as are films of Sb, Bi and compounds.", "properties": {"work of adhesion": {"bar": "missed, with an error in a change of 0.73 J/m² where at most 0.45 was allowed, and 73% of signs right where 80% were needed", "least_change_taken_as_resolved": "0.8 J/m²"}}, "failed": {"a work of adhesion's change between two substrates": "an error in a change of 0.68 J/m², against a bar of 0.45 and 0.60 for predicting no change"}}, "warnings": ["A barrier below about 1 eV may be no barrier at all, since r²SCAN's Fermi level stops near its own conduction edge, which lies up to 0.8 eV below HSE06's.", "The film is perfectly ordered, and none of its elements is let gather at a face. Its contact angle is only formal."], "work_of_adhesion_J_per_m2": 1.42, "work_to_part_J_per_m2": 1.42, "work_to_part_before_sides_relax_J_per_m2": 1.99, "work_to_part_by_PET_MAD_J_per_m2": 1.16, "given_back_as_sides_relax_J_per_m2": {"film": 0.15, "ceramic": 0.42}, "contact_angle_degrees": 97, "metal_surface_energy_J_per_m2": 1.61, "ceramic_surface_energy_mean_of_both_faces_J_per_m2": 1.3, "first_layer_above_highest_ceramic_atom_angstrom": 2.12, "first_layer_to_nearest_ceramic_atom": {"Cu–Zn": {"least_angstrom": 2.41, "mean_angstrom": 2.73, "film_atoms": 7, "film_atoms_near_the_least": 4, "near_means_within_angstrom": 0.35}, "Cu–O": {"least_angstrom": 2.11, "mean_angstrom": 2.82, "film_atoms": 7, "film_atoms_near_the_least": 2, "near_means_within_angstrom": 0.35}, "Zn–Zn": {"least_angstrom": 2.54, "mean_angstrom": 2.76, "film_atoms": 7, "film_atoms_near_the_least": 6, "near_means_within_angstrom": 0.35}, "Zn–O": {"least_angstrom": 2.02, "mean_angstrom": 2.67, "film_atoms": 7, "film_atoms_near_the_least": 3, "near_means_within_angstrom": 0.35}}, "in_the_top_angstrom_of_a_cell_of_the_bare_face": "2 O and 2 Zn", "area_angstrom2": 83.8, "film_principal_strains": [0.0633, -0.0577], "angle_as_laid_between_film_shortest_in_plane_bond_and_face_shortest_repeat_degrees": 25.8, "k_mesh": [5, 2, 1], "electron_barrier_with_HSE06_edges_eV": 0.32, "ceramic_HSE06_gap_on_its_mesh_eV": 2.56, "barrier_range_over_the_middle_atoms_eV": 0.44, "barrier_definition": "The bulk's HSE06 conduction edge, lined up on the electrostatic potential at the slab's middle atoms, less the slab's r²SCAN+rVV10 Fermi level. The range is the span of those atoms' line-ups. That span is between single sites of a thin, relaxed slab, and isn't the mean's error. In 173 test designs the innermost atoms alone moved the mean by at most about 0.25 eV.", "bulk_HSE06_and_r2SCAN_edges_seconds_on_16_CPUs": 14, "crystals": ["CuZn is indexed in Pm-3m, with a = 2.906 Å, as DFT relaxed it. It started from the Crystallography Open Database's entry 9008814, which PET-MAD relaxed first."], "structure_relaxed_by_PET_MAD": {"cell_angstrom": [[0.0, 5.195, 0.0], [-16.126, 0.0, 0.0], [0.0, 0.0, 25.979]], "elements": ["Zn", "Zn", "Zn", "Zn", "Zn", "O", "O", "O", "O", "O", "Zn", "Zn", "Zn", "Zn", "Zn", "O", "O", "O", "O", "O", "Zn", "Zn", "Zn", "Zn", "Zn", "O", "O", "O", "O", "O", "Zn", "Zn", "Zn", "Zn", "Zn", "O", "O", "O", "O", "O", "Zn", "Zn", "Zn", "Zn", "Zn", "O", "O", "O", "O", "O", "Zn", "Zn", "Zn", "Zn", "Zn", "O", "O", "O", "O", "O", "Zn", "Zn", "Zn", "Zn", "Zn", "Zn", "Zn", "Cu", "Cu", "Cu", "Cu", "Cu", "Cu", "Cu", "Zn", "Zn", "Zn", "Zn", "Zn", "Zn", "Zn", "Cu", "Cu", "Cu", "Cu", "Cu", "Cu", "Cu", "Zn", "Zn", "Zn", "Zn", "Zn", "Zn", "Zn", "Cu", "Cu", "Cu", "Cu", "Cu", "Cu", "Cu", "Zn", "Zn", "Zn", "Zn", "Zn", "Zn", "Zn", "Cu", "Cu", "Cu", "Cu", "Cu", "Cu", "Cu"], "positions_angstrom": [[-9.678, 0.166, 5.77], [-6.453, 0.166, 5.77], [-3.228, 0.166, 5.77], [-0.003, 0.166, 5.77], [-12.904, 0.166, 5.77], [-9.675, 1.986, 5.5], [-6.45, 1.986, 5.5], [-3.225, 1.986, 5.5], [-16.125, 1.986, 5.5], [-12.9, 1.986, 5.5], [-11.287, 2.583, 6.318], [-8.062, 2.583, 6.318], [-4.837, 2.583, 6.318], [-1.612, 2.583, 6.318], [-14.512, 2.583, 6.318], [-11.291, 4.55, 6.381], [-8.066, 4.55, 6.381], [-4.84, 4.55, 6.381], [-1.615, 4.55, 6.381], [-14.516, 4.55, 6.381], [-11.288, 0.002, 8.28], [-8.063, 0.002, 8.28], [-4.838, 0.002, 8.28], [-1.613, 0.002, 8.28], [-14.513, 0.002, 8.28], [-11.288, 1.973, 8.28], [-8.063, 1.973, 8.28], [-4.838, 1.973, 8.28], [-1.613, 1.973, 8.28], [-14.513, 1.973, 8.28], [-9.675, 2.584, 9.18], [-6.453, 2.593, 9.167], [-3.222, 2.597, 9.177], [0.0, 2.601, 9.166], [-12.902, 2.581, 9.181], [-9.672, 4.566, 9.235], [-6.448, 4.571, 9.198], [-3.228, 4.58, 9.213], [-0.004, 4.581, 9.229], [-12.9, 4.56, 9.192], [-9.661, 5.117, 11.147], [-6.45, 5.207, 11.046], [-3.214, 5.228, 11.066], [-0.026, 5.186, 11.116], [-12.875, 5.164, 11.057], [-9.654, 1.909, 11.054], [-6.423, 1.984, 11.053], [-3.21, 2.014, 11.081], [-0.001, 1.97, 11.042], [-12.901, 1.946, 11.069], [-11.26, 2.512, 11.991], [-8.054, 2.469, 12.044], [-4.828, 2.654, 12.007], [-1.573, 2.566, 12.04], [-14.527, 2.558, 12.021], [-11.312, 4.491, 12.033], [-7.993, 4.489, 12.038], [-4.837, 4.677, 12.063], [-1.656, 4.561, 12.056], [-14.496, 4.569, 12.006], [-7.274, 4.264, 13.963], [-4.864, 5.625, 13.871], [-9.507, 7.917, 14.272], [-14.139, 5.003, 13.937], [-11.813, 6.582, 14.267], [-16.334, 3.455, 14.266], [-18.781, 7.219, 14.292], [-7.185, 6.884, 14.297], [-4.985, 2.963, 14.405], [-9.472, 5.431, 14.307], [-14.111, 7.512, 14.399], [-11.691, 4.016, 14.062], [-16.4, 6.209, 14.271], [-18.487, 4.649, 14.045], [-8.52, 6.429, 16.377], [-6.282, 7.908, 16.419], [-10.861, 4.949, 16.301], [-15.473, 7.196, 16.419], [-13.094, 3.497, 16.27], [-17.774, 5.674, 16.302], [-20.004, 4.232, 16.201], [-6.216, 5.284, 16.064], [-20.112, 6.802, 16.359], [-8.546, 3.883, 16.277], [-13.183, 6.065, 16.3], [-10.841, 7.579, 16.394], [-15.418, 4.643, 16.217], [-17.773, 8.314, 16.36], [-7.122, 4.176, 18.424], [-4.819, 5.66, 18.424], [-9.426, 7.887, 18.424], [-14.034, 4.918, 18.424], [-11.73, 6.403, 18.424], [-16.337, 3.434, 18.424], [-18.641, 7.145, 18.424], [-7.122, 6.774, 18.424], [-4.819, 3.063, 18.424], [-9.426, 5.289, 18.424], [-14.034, 7.516, 18.424], [-11.73, 3.805, 18.424], [-16.337, 6.032, 18.424], [-18.641, 4.547, 18.424], [-8.274, 6.032, 20.479], [-5.971, 7.516, 20.479], [-10.578, 4.547, 20.479], [-15.185, 6.774, 20.479], [-12.882, 3.063, 20.479], [-17.489, 5.289, 20.479], [-19.793, 3.805, 20.479], [-5.971, 4.918, 20.479], [-19.793, 6.403, 20.479], [-8.274, 3.434, 20.479], [-12.882, 5.66, 20.479], [-10.578, 7.145, 20.479], [-15.185, 4.176, 20.479], [-17.489, 7.887, 20.479]]}, "structure_relaxed_by_DFT": {"cell_angstrom": [[0.0, 5.195, 0.0], [-16.126, 0.0, 0.0], [0.0, 0.0, 25.979]], "elements": ["Zn", "Zn", "Zn", "Zn", "Zn", "O", "O", "O", "O", "O", "Zn", "Zn", "Zn", "Zn", "Zn", "O", "O", "O", "O", "O", "Zn", "Zn", "Zn", "Zn", "Zn", "O", "O", "O", "O", "O", "Zn", "Zn", "Zn", "Zn", "Zn", "O", "O", "O", "O", "O", "Zn", "Zn", "Zn", "Zn", "Zn", "O", "O", "O", "O", "O", "Zn", "Zn", "Zn", "Zn", "Zn", "O", "O", "O", "O", "O", "Zn", "Zn", "Zn", "Zn", "Zn", "Zn", "Zn", "Cu", "Cu", "Cu", "Cu", "Cu", "Cu", "Cu", "Zn", "Zn", "Zn", "Zn", "Zn", "Zn", "Zn", "Cu", "Cu", "Cu", "Cu", "Cu", "Cu", "Cu", "Zn", "Zn", "Zn", "Zn", "Zn", "Zn", "Zn", "Cu", "Cu", "Cu", "Cu", "Cu", "Cu", "Cu", "Zn", "Zn", "Zn", "Zn", "Zn", "Zn", "Zn", "Cu", "Cu", "Cu", "Cu", "Cu", "Cu", "Cu"], "positions_angstrom": [[-9.678, 0.166, 5.77], [-6.453, 0.166, 5.77], [-3.228, 0.166, 5.77], [-0.003, 0.166, 5.77], [-12.904, 0.166, 5.77], [-9.675, 1.986, 5.5], [-6.45, 1.986, 5.5], [-3.225, 1.986, 5.5], [-16.125, 1.986, 5.5], [-12.9, 1.986, 5.5], [-11.287, 2.583, 6.318], [-8.062, 2.583, 6.318], [-4.837, 2.583, 6.318], [-1.612, 2.583, 6.318], [-14.512, 2.583, 6.318], [-11.291, 4.55, 6.381], [-8.066, 4.55, 6.381], [-4.84, 4.55, 6.381], [-1.615, 4.55, 6.381], [-14.516, 4.55, 6.381], [-11.288, 0.002, 8.28], [-8.063, 0.002, 8.28], [-4.838, 0.002, 8.28], [-1.613, 0.002, 8.28], [-14.513, 0.002, 8.28], [-11.288, 1.973, 8.28], [-8.063, 1.973, 8.28], [-4.838, 1.973, 8.28], [-1.613, 1.973, 8.28], [-14.513, 1.973, 8.28], [-9.674, 2.581, 9.192], [-6.453, 2.592, 9.17], [-3.222, 2.596, 9.18], [-0.001, 2.596, 9.176], [-12.901, 2.578, 9.186], [-9.673, 4.562, 9.22], [-6.447, 4.568, 9.175], [-3.228, 4.577, 9.192], [-0.003, 4.576, 9.216], [-12.901, 4.554, 9.171], [-9.658, 5.103, 11.153], [-6.442, 5.206, 11.034], [-3.212, 5.222, 11.058], [-0.025, 5.173, 11.123], [-12.87, 5.153, 11.05], [-9.655, 1.89, 11.045], [-6.422, 1.98, 11.037], [-3.213, 2.004, 11.06], [-0.013, 1.952, 11.037], [-12.91, 1.932, 11.054], [-11.271, 2.483, 11.989], [-8.05, 2.466, 12.025], [-4.826, 2.647, 11.998], [-1.588, 2.548, 12.042], [-14.534, 2.55, 11.996], [-11.31, 4.452, 11.995], [-7.983, 4.478, 11.996], [-4.831, 4.662, 12.026], [-1.66, 4.535, 12.029], [-14.488, 4.55, 11.979], [-7.296, 4.28, 13.942], [-4.866, 5.62, 13.849], [-9.517, 7.911, 14.23], [-14.138, 5.003, 13.921], [-11.831, 6.602, 14.263], [-16.341, 3.462, 14.23], [-18.815, 7.241, 14.278], [-7.198, 6.886, 14.266], [-5.024, 2.964, 14.38], [-9.501, 5.428, 14.302], [-14.128, 7.514, 14.368], [-11.692, 4.033, 14.042], [-16.41, 6.217, 14.215], [-18.484, 4.664, 14.021], [-8.533, 6.458, 16.333], [-6.303, 7.938, 16.385], [-10.891, 4.99, 16.267], [-15.493, 7.225, 16.372], [-13.115, 3.526, 16.211], [-17.793, 5.706, 16.243], [-20.016, 4.252, 16.131], [-6.226, 5.314, 16.041], [-20.133, 6.834, 16.337], [-8.575, 3.909, 16.243], [-13.21, 6.103, 16.283], [-10.852, 7.62, 16.353], [-15.449, 4.669, 16.185], [-17.785, 8.343, 16.32], [-7.117, 4.16, 18.374], [-4.813, 5.644, 18.374], [-9.42, 7.871, 18.374], [-14.028, 4.902, 18.374], [-11.724, 6.387, 18.374], [-16.331, 3.418, 18.374], [-18.635, 7.129, 18.374], [-7.117, 6.758, 18.374], [-4.813, 3.047, 18.374], [-9.42, 5.273, 18.374], [-14.028, 7.5, 18.374], [-11.724, 3.789, 18.374], [-16.331, 6.016, 18.374], [-18.635, 4.531, 18.374], [-8.268, 6.016, 20.429], [-5.965, 7.5, 20.429], [-10.572, 4.531, 20.429], [-15.18, 6.758, 20.429], [-12.876, 3.047, 20.429], [-17.483, 5.273, 20.429], [-19.787, 3.789, 20.429], [-5.965, 4.902, 20.429], [-19.787, 6.387, 20.429], [-8.268, 3.418, 20.429], [-12.876, 5.644, 20.429], [-10.572, 7.129, 20.429], [-15.18, 4.16, 20.429], [-17.483, 7.871, 20.429]]}, "run_times": ["search of a film's placings with PET-MAD (116 atoms): 104 s on 16 vCPUs (AMD EPYC).", "r²SCAN+rVV10 relaxation of a slab, 5 runs (56 to 116 atoms): 52 to 250 s each on 16 vCPUs (AMD EPYC).", "r²SCAN+rVV10 levels of a slab (116 atoms): 117 s on 16 vCPUs (AMD EPYC)."]}